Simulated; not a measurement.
{"material": "amorphous SiO₂/largely crystalline HfO₂ with an oxide layer of 75% B and 25% Li", "family": "dipole layers between amorphous silica and largely crystalline hafnia", "design": {"dopant": "Li", "codopant": "B", "share": 75}, "added_cations_1e14_per_cm2": {"B": 5.44, "Li": 1.81}, "method": "Learned potentials made this structure. NEP89 quenched the two films, and PET-MAD relaxed them, and then, with every mass set to 25 u, melted the middle of the stack at 5000 K, held it at 3200 K for 4.5 ps, cooled it to 1400 K in 9 ps and then to 100 K, and relaxed it. r²SCAN at 500 eV (PAW, Γ point, dipole correction) then relaxed it for up to 12 steps, towards 0.12 eV/Å. Atoms tagged 0 stayed where the potentials put them, and those tagged 2 moved as one body. The undoped stacks' and crystalline oxides' values were calculated beforehand in the DFT code, with the same PAW files. A threshold shift is the vacuum step of a blank, which is the same stack with a layer of HfO₂, less this stack's.", "check_against_measurements": "This method missed its check: for six elements, differences between mean shifts were 0.32 V off, where 0.25 was allowed and predicting no change gives 0.44. That supports a large change's direction, and not its size. The other quantities are unchecked. No measured shift was compared for B. No measured shift was compared for Li.", "limits": "There is no silicon channel, gate metal or fixed charge, and the layer was put at the interface by hand. The potentials have no explicit long-range electrostatics. PET-MAD's energies favour large dipoles more than r²SCAN's do, so it probably exaggerates differences between layers. The slab's free faces can set its gap. The melt's height is fixed by an assumed volume for each oxide, which the added thickness mostly repeats.", "note": "This is one small glass. Its step scatters from glass to glass by 0.6 to 1.2 V, depending on the layer, so only the mean of many is a prediction. A state's shares are as the DFT code divides it among the atoms, and another division would give other shares.", "zero_of_the_shifts": "The blank only adds HfO₂ to HfO₂, which should shift nothing, yet its vacuum step lies 0.26 ± 0.05 V from that of the stack with no layer, for an unknown cause. So the zero of these shifts is unsure by about that much, and those from the blank were mostly more negative than the measured ones.", "threshold_shift_of_all_cells_V": {"mean": -0.619, "standard_error": 0.096, "cells": 128, "mean_from_the_stack_with_no_layer": -0.355}, "r2SCAN": {"vacuum_step_hafnia_less_silica_eV": 0.446, "slab_gap_eV": 3.832, "highest_filled_state_shares": {"O": 0.96, "Si": 0.0, "Hf": 0.04, "Li": 0.0, "B": 0.0}, "lowest_empty_state_shares": {"O": 0.55, "Si": 0.11, "Hf": 0.32, "Li": 0.01, "B": 0.01}, "threshold_shift_V": -2.017, "largest_force_left_eV_per_angstrom": 0.114, "dopants": {"B": {"effective_coordination_number": 3.09, "oxygen_bond_angstrom": 1.387, "share_of_its_oxygens_on_Si": 0.33, "share_of_its_oxygens_on_Hf": 0.67}, "Li": {"effective_coordination_number": 3.78, "oxygen_bond_angstrom": 2.0, "share_of_its_oxygens_on_Si": 1.0, "share_of_its_oxygens_on_Hf": 0.0}}, "Si_O_Si_bridges": 44, "oxygens_on_one_Si": 9, "O_O_bonds": 0}, "structure_from_the_learned_potentials": {"cell_angstrom": [10.5, 10.5, 28.0], "elements": "O Si Si O O Si Si O O Si O O O O O O Si Si O O O O O Si O O O O O Si O O Si Si Si O O O O O Si O Si O O Si O Si O O O O O O Si Si Si O Si O Si O O O O O Si Si Si O O O O O O O Hf O O Hf Hf O Hf O Hf O O Hf O O O Hf O O Hf O Hf O O Hf O O O O Hf O O O Hf Hf O O O Hf O Hf O Hf O O O Hf O Hf O Hf O O O Hf O O Hf O O Hf O Hf O O O Hf O O O O O O O O O O Li B B B B O B B Li O", "tags": "011101101001001000001100111100000101100011010011010001100011010011011000122121121211212112122221111211222212211222212111211221121211122122112122111111111111111111", "positions_angstrom": [[3.617, 1.126, 7.324], [10.27, 0.896, 11.62], [7.512, 0.783, 11.424], [7.685, 0.893, 9.782], [2.63, 7.328, 5.497], [5.67, 5.836, 12.39], [2.624, 1.376, 11.355], [6.095, 4.151, 5.734], [3.892, 8.677, 15.032], [1.507, 3.139, 6.12], [9.418, 0.23, 5.951], [2.078, 8.293, 10.005], [2.141, 4.634, 5.881], [0.182, 6.115, 5.943], [6.025, 3.187, 10.202], [10.441, 2.784, 5.787], [6.279, 2.517, 5.924], [1.749, 6.162, 6.273], [7.219, 9.412, 6.802], [8.988, 1.961, 7.874], [2.876, 10.32, 11.587], [5.91, 2.931, 13.515], [2.459, 2.173, 5.223], [8.832, 9.543, 6.903], [4.912, 4.49, 11.96], [4.467, 8.47, 10.946], [4.808, 6.894, 13.236], [0.244, 4.021, 12.735], [9.32, 8.074, 6.507], [2.61, 7.685, 8.592], [4.846, 8.746, 6.264], [6.202, 2.205, 7.523], [6.778, 5.261, 6.724], [3.483, 7.477, 13.971], [9.443, 6.507, 6.879], [10.332, 1.209, 10.01], [6.079, 1.33, 11.799], [1.699, 2.822, 7.714], [9.465, 6.393, 8.51], [7.808, 2.2, 5.472], [10.188, 5.364, 12.084], [6.038, 6.459, 10.825], [3.26, 8.761, 6.04], [0.536, 6.182, 10.904], [5.09, 1.649, 5.207], [9.194, 1.832, 6.249], [2.695, 1.622, 9.755], [2.913, 8.76, 11.344], [9.324, 9.931, 8.402], [8.867, 5.352, 10.993], [3.969, 6.852, 8.906], [2.619, 8.9, 7.518], [6.53, 4.688, 8.224], [10.133, 9.81, 11.886], [5.294, 2.844, 11.852], [3.077, 2.262, 8.351], [6.088, 8.315, 7.17], [6.265, 6.781, 6.68], [9.635, 6.603, 10.128], [8.817, 1.547, 12.091], [3.602, 1.123, 5.693], [3.747, 2.323, 11.97], [8.343, 5.433, 6.38], [1.749, 6.509, 7.88], [9.035, 8.017, 10.594], [2.752, 6.308, 14.799], [5.746, 3.326, 8.601], [9.115, 0.913, 9.048], [5.123, 7.46, 9.906], [5.972, 8.356, 8.802], [3.092, 10.142, 5.19], [4.138, 3.494, 8.451], [1.74, 0.152, 14.469], [0.24, 7.852, 20.786], [0.289, 9.603, 22.741], [4.89, 7.854, 17.066], [1.654, 9.602, 21.266], [9.933, 6.279, 13.386], [1.629, 9.577, 19.136], [6.903, 2.595, 21.285], [6.217, 7.766, 18.529], [5.492, 0.85, 20.796], [9.067, 5.723, 16.694], [10.424, 7.209, 17.058], [9.495, 4.346, 22.377], [9.736, 9.591, 18.18], [8.347, 9.599, 22.807], [6.912, 4.193, 14.922], [4.728, 1.154, 14.604], [8.015, 4.345, 20.998], [0.818, 4.562, 16.408], [6.903, 6.096, 21.284], [3.09, 9.6, 22.801], [8.349, 6.099, 22.806], [1.654, 2.601, 21.264], [4.406, 10.174, 16.803], [0.478, 8.039, 18.757], [2.559, 8.022, 12.74], [8.979, 4.282, 15.147], [6.906, 9.597, 21.28], [5.024, 4.449, 15.89], [7.687, 9.686, 11.583], [5.533, 2.595, 22.757], [5.488, 4.344, 20.798], [1.653, 6.102, 21.266], [2.769, 7.852, 20.982], [9.368, 1.978, 18.219], [8.018, 7.847, 20.993], [9.493, 7.848, 22.376], [1.146, 4.373, 18.461], [6.239, 5.901, 19.13], [5.489, 7.84, 20.798], [8.348, 2.595, 22.81], [9.495, 0.848, 22.375], [5.534, 6.093, 22.757], [8.858, 8.919, 16.441], [0.238, 4.35, 20.785], [0.467, 0.813, 18.583], [7.308, 10.099, 16.428], [7.174, 4.934, 16.818], [0.29, 2.601, 22.742], [0.284, 3.422, 14.647], [2.382, 2.984, 15.038], [4.236, 4.349, 22.379], [5.533, 9.597, 22.748], [3.063, 4.691, 15.884], [1.385, 6.221, 19.163], [2.772, 0.849, 20.98], [1.448, 2.578, 19.183], [4.237, 7.848, 22.379], [7.329, 3.034, 18.763], [10.199, 9.771, 15.303], [6.096, 0.62, 17.603], [2.768, 4.354, 20.983], [0.289, 6.099, 22.743], [2.998, 1.038, 15.621], [0.243, 0.855, 20.785], [4.238, 0.848, 22.377], [1.662, 1.004, 17.069], [3.176, 4.574, 17.846], [8.02, 0.847, 20.99], [5.645, 4.185, 18.028], [3.091, 2.6, 22.793], [3.091, 6.102, 22.798], [10.342, 1.562, 14.719], [9.405, 4.348, 18.258], [8.705, 8.288, 13.084], [7.942, 7.395, 17.636], [1.162, 1.602, 12.059], [6.928, 5.447, 13.317], [5.032, 2.293, 17.816], [6.526, 9.717, 19.048], [7.677, 9.109, 9.754], [9.089, 7.261, 13.829], [8.945, 8.952, 11.861], [5.771, 1.961, 14.549], [0.418, 0.299, 14.832], [6.696, 2.204, 15.536], [4.412, 8.863, 16.292], [8.681, 3.12, 18.437], [7.183, 4.842, 10.271], [8.659, 7.186, 15.145]]}, "structure_after_r2SCAN": {"cell_angstrom": [10.5, 10.5, 28.0], "elements": "O Si Si O O Si Si O O Si O O O O O O Si Si O O O O O Si O O O O O Si O O Si Si Si O O O O O Si O Si O O Si O Si O O O O O O Si Si Si O Si O Si O O O O O Si Si Si O O O O O O O Hf O O Hf Hf O Hf O Hf O O Hf O O O Hf O O Hf O Hf O O Hf O O O O Hf O O O Hf Hf O O O Hf O Hf O Hf O O O Hf O Hf O Hf O O O Hf O O Hf O O Hf O Hf O O O Hf O O O O O O O O O O Li B B B B O B B Li O", "tags": "011101101001001000001100111100000101100011010011010001100011010011011000122121121211212112122221111211222212211222212111211221121211122122112122111111111111111111", "positions_angstrom": [[3.617, 1.126, 7.324], [10.196, 0.886, 11.623], [7.42, 0.74, 11.36], [7.631, 0.858, 9.722], [2.63, 7.328, 5.497], [5.666, 5.794, 12.358], [2.581, 1.359, 11.333], [6.095, 4.151, 5.734], [3.823, 8.666, 14.941], [1.507, 3.139, 6.12], [9.418, 0.23, 5.951], [2.069, 8.306, 9.986], [2.141, 4.634, 5.881], [0.182, 6.115, 5.943], [6.031, 3.199, 10.198], [10.441, 2.784, 5.787], [6.279, 2.517, 5.924], [1.749, 6.162, 6.273], [7.219, 9.412, 6.802], [8.988, 1.961, 7.874], [2.858, 10.31, 11.586], [5.98, 2.832, 13.38], [2.459, 2.173, 5.223], [8.832, 9.543, 6.903], [4.861, 4.467, 11.953], [4.465, 8.484, 10.92], [4.857, 6.888, 13.208], [0.356, 4.018, 12.64], [9.32, 8.074, 6.507], [2.61, 7.685, 8.592], [4.846, 8.746, 6.264], [6.202, 2.205, 7.523], [6.778, 5.261, 6.724], [3.488, 7.414, 13.911], [9.443, 6.507, 6.879], [10.278, 1.216, 10.017], [5.955, 1.249, 11.652], [1.699, 2.822, 7.714], [9.465, 6.393, 8.51], [7.808, 2.2, 5.472], [10.27, 5.361, 12.028], [6.023, 6.43, 10.794], [3.26, 8.761, 6.04], [0.577, 6.202, 10.837], [5.09, 1.649, 5.207], [9.194, 1.832, 6.249], [2.679, 1.588, 9.73], [2.909, 8.756, 11.326], [9.324, 9.931, 8.402], [8.918, 5.344, 10.973], [3.969, 6.852, 8.906], [2.619, 8.9, 7.518], [6.53, 4.688, 8.224], [10.064, 9.8, 11.877], [5.252, 2.811, 11.804], [3.077, 2.262, 8.351], [6.088, 8.315, 7.17], [6.265, 6.781, 6.68], [9.65, 6.608, 10.113], [8.713, 1.523, 12.038], [3.602, 1.123, 5.693], [3.691, 2.329, 11.934], [8.343, 5.433, 6.38], [1.749, 6.509, 7.88], [9.027, 8.022, 10.534], [2.801, 6.208, 14.707], [5.746, 3.326, 8.601], [9.081, 0.906, 9.042], [5.121, 7.456, 9.904], [5.972, 8.356, 8.802], [3.092, 10.142, 5.19], [4.138, 3.494, 8.451], [1.737, -0.007, 14.239], [0.366, 7.757, 20.508], [0.415, 9.508, 22.462], [4.968, 7.758, 16.85], [1.781, 9.506, 20.987], [10.008, 6.291, 13.308], [1.734, 9.476, 18.854], [7.03, 2.499, 21.006], [6.278, 7.687, 18.326], [5.619, 0.754, 20.517], [9.109, 5.635, 16.528], [10.491, 7.087, 16.805], [9.622, 4.25, 22.098], [9.822, 9.486, 17.942], [8.474, 9.504, 22.528], [6.993, 4.077, 14.786], [4.813, 1.01, 14.418], [8.141, 4.249, 20.719], [0.933, 4.396, 16.221], [7.03, 6.0, 21.006], [3.217, 9.504, 22.522], [8.476, 6.004, 22.528], [1.781, 2.505, 20.985], [4.482, 10.101, 16.684], [0.591, 7.934, 18.481], [2.566, 7.94, 12.674], [9.061, 4.175, 14.974], [7.033, 9.501, 21.001], [5.095, 4.334, 15.686], [7.626, 9.65, 11.524], [5.66, 2.5, 22.478], [5.614, 4.249, 20.519], [1.78, 6.006, 20.987], [2.896, 7.757, 20.703], [9.431, 1.852, 17.932], [8.144, 7.751, 20.714], [9.62, 7.752, 22.097], [1.225, 4.269, 18.262], [6.321, 5.819, 18.886], [5.616, 7.745, 20.519], [8.474, 2.499, 22.531], [9.622, 0.753, 22.096], [5.661, 5.998, 22.478], [8.857, 8.827, 16.255], [0.364, 4.255, 20.506], [0.539, 0.703, 18.336], [7.3, 9.981, 16.206], [7.232, 4.806, 16.657], [0.417, 2.506, 22.463], [0.361, 3.272, 14.507], [2.454, 2.806, 14.838], [4.363, 4.254, 22.1], [5.659, 9.502, 22.469], [3.142, 4.524, 15.69], [1.511, 6.134, 18.894], [2.898, 0.754, 20.701], [1.549, 2.456, 18.904], [4.363, 7.753, 22.1], [7.401, 2.879, 18.541], [10.179, 9.631, 15.058], [6.2, 0.579, 17.441], [2.894, 4.258, 20.704], [0.416, 6.004, 22.464], [3.044, 0.829, 15.378], [0.369, 0.759, 20.506], [4.364, 0.752, 22.098], [1.707, 0.862, 16.796], [3.295, 4.465, 17.649], [8.147, 0.752, 20.711], [5.665, 4.092, 17.87], [3.218, 2.505, 22.514], [3.217, 6.007, 22.519], [10.348, 1.422, 14.48], [9.476, 4.214, 18.044], [8.624, 8.203, 12.983], [8.033, 7.291, 17.486], [1.112, 1.58, 12.018], [6.969, 5.363, 13.19], [5.074, 2.207, 17.609], [6.665, 9.625, 18.815], [7.655, 9.098, 9.716], [9.065, 7.193, 13.722], [8.888, 8.925, 11.81], [5.84, 1.835, 14.404], [0.418, 0.151, 14.602], [6.763, 2.075, 15.392], [4.462, 8.808, 16.166], [8.751, 2.992, 18.188], [7.222, 4.823, 10.313], [8.593, 7.076, 15.008]]}, "run_times": ["melt and quench of 2 cells with the learned potential PET-MAD, 64 runs (162 atoms): 2,270 to 5,914 s each on 4 vCPUs (AMD EPYC, Intel Xeon).", "r²SCAN relaxation, 128 runs (162 atoms): 100 to 643 s each on 16 vCPUs (AMD EPYC, Intel Xeon).", "HSE06 single point, 4 runs (162 atoms): 391 to 588 s each on 16 vCPUs (AMD EPYC)."]}